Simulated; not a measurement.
{"material": "amorphous Hf₀.₇In₀.₃O₁.₈₅ on 4H-SiC", "family": "amorphous insulators on GaN and silicon carbide", "design": {"channel": "4H-SiC", "host": "Hf", "guest": "In", "share": 0.3, "nitrogen": 0}, "what": "one periodic stack of amorphous Hf₀.₇In₀.₃O₁.₈₅ and 4H-SiC(0001), with two interfaces", "formula": "Hf24In10C120H24O75Si120", "method": "Quenched from the melt with the learned potential PET-MAD, and partly relaxed in r²SCAN with the channel's inner planes held. The barriers use this stack's line-up, HSE06 edges for the channel, and dielectric-dependent PBE0 edges for the vibrating glass. The channel is two mirrored halves, whose backs are capped with hydrogen and face each other across a gap.", "check_against_measurements": {"summary": "Barriers for holes were compared with 18 photoemission values from three groups, mostly of simple oxides on GaN. A change of insulator within one group's values was 0.63 eV off, against 1.03 eV for predicting no change, but among the metal oxides alone it was hardly better than predicting no change. Barriers for electrons failed the same check (1.6 eV off, no better than no change), and oxynitrides, the interface's own dipole and the other properties are unchecked.", "properties": {"barrier for holes": {"bar": "missed, with an error in a change of 0.63 eV, where 0.5 was allowed and predicting no change gives 1.03", "least_change_taken_as_resolved": "0.65 eV"}}, "failed": {"barrier for electrons": "an error in a change of 1.63 eV, against a bar of 0.50 and 1.60 for predicting no change"}}, "known_limit": "Against 12 measured cases on GaN and SiC, ten of this method's conduction edges were within about 0.8 eV, as often high as low. MgO's was about 3 eV too low, and that of an oxide of Al and Ti 1.5 eV too high. So a change in the barrier for electrons between insulators was no better than predicting none.", "caveats": ["By our own rule, a cell is partly crystallised if its cations' strongest Bragg peak is over half a perfect crystal's. Glassy ones have 0.15 to 0.4 of it, and some lie between.", "The hybrid's gaps of these glasses can miss those of real films by about 2 eV either way. Silica's is 9.9 eV against a measured 8.9 (Afanas'ev and Stesmans, 2000), and MgO's barriers on GaN are 2.3 eV for holes and 0.1 for electrons, against a measured 1.2 and 2.8 (Supardan and colleagues, 2019)."], "against_photoemission": "This very pair wasn't compared. In the check's HfO₂ on 4H-SiC, the insulator's conduction edge over the channel's valence edge is 0.23 eV above one group's measured value, and the barrier for holes is 0.57 eV above one group's measured value. This design may miss by another amount.", "quench_ps": 13.8, "partly_crystallised": false, "strongest_bragg_peak_of_the_cations": 0.261, "barriers_ev": {"electrons": -0.293, "holes": 2.035}, "r2scan_gap_at_one_k_point_ev": 1.976, "largest_force_left_ev_angstrom": 0.166, "structure_from_learned_potential": {"lattice_angstrom": [[9.228, 5.328, 0.0], [-9.228, 5.328, 0.0], [0.0, 0.0, 43.816]], "sites_fractional": [["Si", 0.9995, 0.508, 0.6256], ["Si", 0.169, 0.8423, 0.6257], ["Si", 0.0022, 0.008, 0.626], ["Si", 0.1653, 0.3404, 0.6254], ["Si", 0.3317, 0.6725, 0.6258], ["Si", 0.3333, 0.1754, 0.6253], ["Si", 0.4947, 0.501, 0.6249], ["Si", 0.667, 0.8387, 0.6249], ["Si", 0.501, 0.0126, 0.6268], ["Si", 0.6703, 0.3444, 0.6262], ["Si", 0.8359, 0.6734, 0.6248], ["Si", 0.8329, 0.1721, 0.6255], ["C", 0.1672, 0.6738, 0.6113], ["C", 0.3343, 0.008, 0.6114], ["C", 0.1674, 0.1739, 0.6109], ["C", 0.3315, 0.5066, 0.6106], ["C", 0.4994, 0.8415, 0.6125], ["C", 0.5017, 0.3381, 0.6113], ["C", 0.665, 0.67, 0.6115], ["C", 0.8337, 0.0051, 0.6113], ["C", 0.6675, 0.1747, 0.6117], ["C", 0.8342, 0.5058, 0.6105], ["C", 0.0026, 0.841, 0.6113], ["C", 0.9985, 0.3393, 0.6116], ["Si", 0.1666, 0.6677, 0.5682], ["Si", 0.3335, 0.0013, 0.5682], ["Si", 0.1668, 0.1678, 0.5681], ["Si", 0.3328, 0.5011, 0.5679], ["Si", 0.4995, 0.8349, 0.5685], ["Si", 0.5006, 0.3341, 0.5681], ["Si", 0.6662, 0.6671, 0.5682], ["Si", 0.8335, 0.0008, 0.5681], ["Si", 0.6667, 0.1681, 0.5683], ["Si", 0.8333, 0.5005, 0.5678], ["Si", 0.0007, 0.8348, 0.5682], ["Si", 0.9996, 0.3342, 0.5683], ["C", 0.1667, 0.5, 0.5537], ["C", 0.3333, 0.8333, 0.5537], ["C", 0.1667, 1.0, 0.5537], ["C", 0.3333, 0.3333, 0.5537], ["C", 0.5, 0.6667, 0.5537], ["C", 0.5, 0.1667, 0.5537], ["C", 0.6667, 0.5, 0.5537], ["C", 0.8333, 0.8333, 0.5537], ["C", 0.6667, 1.0, 0.5537], ["C", 0.8333, 0.3333, 0.5537], ["C", 0.0, 0.6667, 0.5537], ["C", 0.0, 0.1667, 0.5537], ["Si", 0.1667, 0.5, 0.5105], ["Si", 0.3333, 0.8333, 0.5105], ["Si", 0.1667, 1.0, 0.5105], ["Si", 0.3333, 0.3333, 0.5105], ["Si", 0.5, 0.6667, 0.5105], ["Si", 0.5, 0.1667, 0.5105], ["Si", 0.6667, 0.5, 0.5105], ["Si", 0.8333, 0.8333, 0.5105], ["Si", 0.6667, 1.0, 0.5105], ["Si", 0.8333, 0.3333, 0.5105], ["Si", 0.0, 0.6667, 0.5105], ["Si", 0.0, 0.1667, 0.5105], ["C", 0.1667, 0.6667, 0.4961], ["C", 0.3333, 0.0, 0.4961], ["C", 0.1667, 0.1667, 0.4961], ["C", 0.3333, 0.5, 0.4961], ["C", 0.5, 0.8333, 0.4961], ["C", 0.5, 0.3333, 0.4961], ["C", 0.6667, 0.6667, 0.4961], ["C", 0.8333, 0.0, 0.4961], ["C", 0.6667, 0.1667, 0.4961], ["C", 0.8333, 0.5, 0.4961], ["C", 0.0, 0.8333, 0.4961], ["C", 0.0, 0.3333, 0.4961], ["Si", 0.1667, 0.6667, 0.453], ["Si", 0.3333, 0.0, 0.453], ["Si", 0.1667, 0.1667, 0.453], ["Si", 0.3333, 0.5, 0.453], ["Si", 0.5, 0.8333, 0.453], ["Si", 0.5, 0.3333, 0.453], ["Si", 0.6667, 0.6667, 0.453], ["Si", 0.8333, 0.0, 0.453], ["Si", 0.6667, 0.1667, 0.453], ["Si", 0.8333, 0.5, 0.453], ["Si", 0.0, 0.8333, 0.453], ["Si", 0.0, 0.3333, 0.453], ["C", 1.0, 0.5, 0.4388], ["C", 0.1667, 0.8333, 0.4388], ["C", 0.0, 0.0, 0.4388], ["C", 0.1667, 0.3333, 0.4388], ["C", 0.3333, 0.6667, 0.4388], ["C", 0.3333, 0.1667, 0.4388], ["C", 0.5, 0.5, 0.4388], ["C", 0.6667, 0.8333, 0.4388], ["C", 0.5, 1.0, 0.4388], ["C", 0.6667, 0.3333, 0.4388], ["C", 0.8333, 0.6667, 0.4388], ["C", 0.8333, 0.1667, 0.4388], ["Si", 1.0, 0.5, 0.3956], ["Si", 0.1667, 0.8333, 0.3956], ["Si", 0.0, 0.0, 0.3956], ["Si", 0.1667, 0.3333, 0.3956], ["Si", 0.3333, 0.6667, 0.3956], ["Si", 0.3333, 0.1667, 0.3956], ["Si", 0.5, 0.5, 0.3956], ["Si", 0.6667, 0.8333, 0.3956], ["Si", 0.5, 1.0, 0.3956], ["Si", 0.6667, 0.3333, 0.3956], ["Si", 0.8333, 0.6667, 0.3956], ["Si", 0.8333, 0.1667, 0.3956], ["C", 0.1667, 0.6667, 0.3812], ["C", 0.3333, 0.0, 0.3812], ["C", 0.1667, 0.1667, 0.3812], ["C", 0.3333, 0.5, 0.3812], ["C", 0.5, 0.8333, 0.3812], ["C", 0.5, 0.3333, 0.3812], ["C", 0.6667, 0.6667, 0.3812], ["C", 0.8333, 0.0, 0.3812], ["C", 0.6667, 0.1667, 0.3812], ["C", 0.8333, 0.5, 0.3812], ["C", 0.0, 0.8333, 0.3812], ["C", 0.0, 0.3333, 0.3812], ["H", 0.1667, 0.6667, 0.3568], ["H", 0.3333, 0.0, 0.3568], ["H", 0.1667, 0.1667, 0.3568], ["H", 0.3333, 0.5, 0.3568], ["H", 0.5, 0.8333, 0.3568], ["H", 0.5, 0.3333, 0.3568], ["H", 0.6667, 0.6667, 0.3568], ["H", 0.8333, 0.0, 0.3568], ["H", 0.6667, 0.1667, 0.3568], ["H", 0.8333, 0.5, 0.3568], ["H", 0.0, 0.8333, 0.3568], ["H", 0.0, 0.3333, 0.3568], ["Si", 0.9987, 0.4986, 0.9995], ["Si", 0.1674, 0.8297, 0.9994], ["Si", 0.0017, 0.9973, 0.0003], ["Si", 0.1656, 0.3328, 0.0001], ["Si", 0.3348, 0.6635, 1.0], ["Si", 0.3337, 0.1635, 0.9991], ["Si", 0.5012, 0.496, 0.0009], ["Si", 0.6651, 0.8284, 0.0009], ["Si", 0.4989, 0.9998, 0.0005], ["Si", 0.6649, 0.3311, 0.9986], ["Si", 0.8346, 0.6639, 0.9984], ["Si", 0.8332, 0.1629, 0.001], ["C", 0.1677, 0.6637, 0.014], ["C", 0.3328, 0.9983, 0.0144], ["C", 0.1678, 0.166, 0.0137], ["C", 0.3335, 0.4975, 0.0145], ["C", 0.4993, 0.8321, 0.0142], ["C", 0.4988, 0.3291, 0.0143], ["C", 0.6683, 0.6642, 0.0143], ["C", 0.8335, 0.9959, 0.0144], ["C", 0.6672, 0.1655, 0.0141], ["C", 0.8321, 0.4975, 0.0134], ["C", 0.0, 0.8305, 0.0138], ["C", 0.9987, 0.3316, 0.0144], ["Si", 0.1669, 0.6662, 0.0572], ["Si", 0.3333, 1.0, 0.0574], ["Si", 0.1672, 0.1667, 0.0572], ["Si", 0.3331, 0.4994, 0.0575], ["Si", 0.4994, 0.833, 0.0575], ["Si", 0.4997, 0.3323, 0.0573], ["Si", 0.6675, 0.6664, 0.0574], ["Si", 0.8334, 0.999, 0.0576], ["Si", 0.6668, 0.1668, 0.0573], ["Si", 0.8329, 0.4996, 0.0569], ["Si", 0.9999, 0.8326, 0.0571], ["Si", 0.9996, 0.3333, 0.0574], ["C", 0.1667, 0.5, 0.0717], ["C", 0.3333, 0.8333, 0.0717], ["C", 0.1667, 1.0, 0.0717], ["C", 0.3333, 0.3333, 0.0717], ["C", 0.5, 0.6667, 0.0717], ["C", 0.5, 0.1667, 0.0717], ["C", 0.6667, 0.5, 0.0717], ["C", 0.8333, 0.8333, 0.0717], ["C", 0.6667, 1.0, 0.0717], ["C", 0.8333, 0.3333, 0.0717], ["C", 0.0, 0.6667, 0.0717], ["C", 0.0, 0.1667, 0.0717], ["Si", 0.1667, 0.5, 0.1149], ["Si", 0.3333, 0.8333, 0.1149], ["Si", 0.1667, 1.0, 0.1149], ["Si", 0.3333, 0.3333, 0.1149], ["Si", 0.5, 0.6667, 0.1149], ["Si", 0.5, 0.1667, 0.1149], ["Si", 0.6667, 0.5, 0.1149], ["Si", 0.8333, 0.8333, 0.1149], ["Si", 0.6667, 1.0, 0.1149], ["Si", 0.8333, 0.3333, 0.1149], ["Si", 0.0, 0.6667, 0.1149], ["Si", 0.0, 0.1667, 0.1149], ["C", 0.1667, 0.6667, 0.1293], ["C", 0.3333, 0.0, 0.1293], ["C", 0.1667, 0.1667, 0.1293], ["C", 0.3333, 0.5, 0.1293], ["C", 0.5, 0.8333, 0.1293], ["C", 0.5, 0.3333, 0.1293], ["C", 0.6667, 0.6667, 0.1293], ["C", 0.8333, 0.0, 0.1293], ["C", 0.6667, 0.1667, 0.1293], ["C", 0.8333, 0.5, 0.1293], ["C", 0.0, 0.8333, 0.1293], ["C", 0.0, 0.3333, 0.1293], ["Si", 0.1667, 0.6667, 0.1724], ["Si", 0.3333, 0.0, 0.1724], ["Si", 0.1667, 0.1667, 0.1724], ["Si", 0.3333, 0.5, 0.1724], ["Si", 0.5, 0.8333, 0.1724], ["Si", 0.5, 0.3333, 0.1724], ["Si", 0.6667, 0.6667, 0.1724], ["Si", 0.8333, 0.0, 0.1724], ["Si", 0.6667, 0.1667, 0.1724], ["Si", 0.8333, 0.5, 0.1724], ["Si", 0.0, 0.8333, 0.1724], ["Si", 0.0, 0.3333, 0.1724], ["C", 1.0, 0.5, 0.1866], ["C", 0.1667, 0.8333, 0.1866], ["C", 0.0, 0.0, 0.1866], ["C", 0.1667, 0.3333, 0.1866], ["C", 0.3333, 0.6667, 0.1866], ["C", 0.3333, 0.1667, 0.1866], ["C", 0.5, 0.5, 0.1866], ["C", 0.6667, 0.8333, 0.1866], ["C", 0.5, 1.0, 0.1866], ["C", 0.6667, 0.3333, 0.1866], ["C", 0.8333, 0.6667, 0.1866], ["C", 0.8333, 0.1667, 0.1866], ["Si", 1.0, 0.5, 0.2299], ["Si", 0.1667, 0.8333, 0.2299], ["Si", 0.0, 0.0, 0.2299], ["Si", 0.1667, 0.3333, 0.2299], ["Si", 0.3333, 0.6667, 0.2299], ["Si", 0.3333, 0.1667, 0.2299], ["Si", 0.5, 0.5, 0.2299], ["Si", 0.6667, 0.8333, 0.2299], ["Si", 0.5, 1.0, 0.2299], ["Si", 0.6667, 0.3333, 0.2299], ["Si", 0.8333, 0.6667, 0.2299], ["Si", 0.8333, 0.1667, 0.2299], ["C", 0.1667, 0.6667, 0.2443], ["C", 0.3333, 0.0, 0.2443], ["C", 0.1667, 0.1667, 0.2443], ["C", 0.3333, 0.5, 0.2443], ["C", 0.5, 0.8333, 0.2443], ["C", 0.5, 0.3333, 0.2443], ["C", 0.6667, 0.6667, 0.2443], ["C", 0.8333, 0.0, 0.2443], ["C", 0.6667, 0.1667, 0.2443], ["C", 0.8333, 0.5, 0.2443], ["C", 0.0, 0.8333, 0.2443], ["C", 0.0, 0.3333, 0.2443], ["H", 0.1667, 0.6667, 0.2687], ["H", 0.3333, 0.0, 0.2687], ["H", 0.1667, 0.1667, 0.2687], ["H", 0.3333, 0.5, 0.2687], ["H", 0.5, 0.8333, 0.2687], ["H", 0.5, 0.3333, 0.2687], ["H", 0.6667, 0.6667, 0.2687], ["H", 0.8333, 0.0, 0.2687], ["H", 0.6667, 0.1667, 0.2687], ["H", 0.8333, 0.5, 0.2687], ["H", 0.0, 0.8333, 0.2687], ["H", 0.0, 0.3333, 0.2687], ["O", 0.8308, 0.4668, 0.8884], ["In", 0.5007, 0.6589, 0.6872], ["In", 0.1597, 0.966, 0.9327], ["In", 0.2037, 0.373, 0.8752], ["Hf", 0.6873, 0.197, 0.6942], ["Hf", 0.9461, 0.66, 0.7645], ["O", 0.1952, 0.6685, 0.9024], ["Hf", 0.8205, 0.2436, 0.8763], ["O", 0.1679, 0.8245, 0.9629], ["O", 0.6879, 0.0331, 0.7143], ["O", 0.8293, 0.0164, 0.911], ["Hf", 0.332, 0.0269, 0.6943], ["O", 0.0215, 0.7921, 0.901], ["O", 0.9987, 0.2068, 0.8566], ["O", 0.5129, 0.1831, 0.7208], ["O", 0.8204, 0.1639, 0.6631], ["O", 0.1093, 0.3699, 0.7869], ["O", 0.1711, 0.9468, 0.8397], ["O", 0.0936, 0.2495, 0.7264], ["O", 0.1503, 0.3333, 0.9625], ["Hf", 0.2465, 0.954, 0.7986], ["O", 0.5062, 0.5004, 0.964], ["O", 0.6145, 0.4677, 0.8401], ["O", 0.061, 0.8792, 0.7681], ["O", 0.1764, 0.5577, 0.7261], ["O", 0.8433, 0.3682, 0.7157], ["O", 0.3269, 0.6731, 0.6641], ["O", 0.6689, 0.1615, 0.9128], ["O", 0.4942, 0.4386, 0.781], ["O", 0.3298, 0.1803, 0.6631], ["Hf", 0.0759, 0.0708, 0.7535], ["O", 0.5098, 0.9548, 0.7758], ["O", 0.5281, 0.7536, 0.7311], ["Hf", 0.6541, 0.9909, 0.9362], ["O", 0.6481, 0.3222, 0.9617], ["O", 0.0051, 0.5257, 0.6628], ["Hf", 0.7042, 0.8501, 0.8773], ["O", 0.5077, 0.3192, 0.8997], ["O", 0.4689, 0.4817, 0.6615], ["O", 0.3408, 0.6511, 0.9619], ["O", 0.8767, 0.9563, 0.7342], ["O", 0.6872, 0.671, 0.9058], ["O", 0.7331, 0.9941, 0.806], ["Hf", 0.5805, 0.5908, 0.7473], ["In", 0.4926, 0.2534, 0.7659], ["In", 0.4614, 0.5431, 0.819], ["O", 0.0055, 0.5038, 0.9622], ["O", 0.0837, 0.6511, 0.8423], ["In", 0.9327, 0.2034, 0.8097], ["O", 0.377, 0.8763, 0.8405], ["O", 0.1888, 0.8532, 0.6636], ["O", 0.6327, 0.2054, 0.8524], ["O", 0.8455, 0.6709, 0.6613], ["O", 0.9, 0.3612, 0.8354], ["O", 0.3011, 0.8529, 0.7169], ["Hf", 0.4899, 0.2766, 0.8558], ["O", 0.5066, 0.0101, 0.9626], ["O", 0.8629, 0.6764, 0.8067], ["Hf", 0.8444, 0.6242, 0.9168], ["O", 0.6907, 0.7671, 0.7748], ["O", 0.5421, 0.8172, 0.9086], ["Hf", 0.1611, 0.5288, 0.9334], ["O", 0.325, 0.497, 0.9119], ["Hf", 0.1622, 0.5631, 0.8092], ["Hf", 0.5659, 0.0202, 0.8246], ["In", 0.8394, 0.9916, 0.6895], ["Hf", 0.2135, 0.8149, 0.8726], ["Hf", 0.6933, 0.9597, 0.7575], ["O", 0.994, 0.0433, 0.7988], ["O", 0.7008, 0.0262, 0.8614], ["Hf", 0.2584, 0.2939, 0.695], ["O", 0.2792, 0.5264, 0.8423], ["O", 0.1949, 0.7517, 0.784], ["Hf", 0.502, 0.1865, 0.9305], ["O", 0.6486, 0.821, 0.9632], ["O", 0.6646, 0.8386, 0.6625], ["O", 0.2942, 0.2646, 0.8501], ["O", 0.6774, 0.6379, 0.7059], ["O", 0.0069, 0.0186, 0.6629], ["O", 0.7405, 0.5273, 0.7475], ["O", 0.9762, 0.5009, 0.7772], ["In", 0.8481, 0.5284, 0.8408], ["O", 0.5021, 0.0431, 0.6645], ["O", 0.2094, 0.0942, 0.7152], ["In", 0.0918, 0.0694, 0.8586], ["Hf", 0.8192, 0.8417, 0.8119], ["O", 0.8331, 0.1434, 0.9633], ["Hf", 0.0048, 0.3677, 0.7456], ["In", 0.3518, 0.7517, 0.7532], ["O", 0.1326, 0.1275, 0.9059], ["Hf", 0.155, 0.6685, 0.6921], ["O", 0.3327, 0.0032, 0.9024], ["O", 0.9904, 0.6732, 0.7168], ["O", 0.6855, 0.3582, 0.6645], ["O", 0.4006, 0.4548, 0.7202], ["O", 0.1634, 0.3426, 0.6624], ["O", 0.3623, 0.6306, 0.7894], ["Hf", 0.5078, 0.6325, 0.9331], ["O", 0.0188, 0.3371, 0.9083], ["O", 0.8879, 0.8889, 0.8564], ["O", 0.2725, 0.1272, 0.7738], ["O", 0.8425, 0.1799, 0.7635], ["Hf", 0.0077, 0.1639, 0.9343], ["O", 0.8373, 0.6598, 0.961], ["O", 0.4625, 0.1359, 0.8087], ["Hf", 0.7955, 0.5433, 0.6973], ["O", 0.6252, 0.7393, 0.8381], ["O", 0.0124, 0.0082, 0.9625], ["O", 0.3352, 0.1526, 0.9612]]}, "structure_after_r2scan": {"lattice_angstrom": [[9.228, 5.328, 0.0], [-9.228, 5.328, 0.0], [0.0, 0.0, 43.816]], "sites_fractional": [["Si", 0.9995, 0.5047, 0.6256], ["Si", 0.169, 0.8383, 0.6256], ["Si", 0.0029, 0.0053, 0.6258], ["Si", 0.1657, 0.3373, 0.6253], ["Si", 0.3327, 0.6691, 0.6255], ["Si", 0.3335, 0.1717, 0.625], ["Si", 0.4947, 0.4974, 0.6248], ["Si", 0.6674, 0.8358, 0.6248], ["Si", 0.5013, 0.0092, 0.6265], ["Si", 0.6708, 0.341, 0.6261], ["Si", 0.8362, 0.6705, 0.6248], ["Si", 0.833, 0.1689, 0.6254], ["C", 0.1674, 0.6705, 0.6114], ["C", 0.3343, 0.0045, 0.6114], ["C", 0.168, 0.1714, 0.6108], ["C", 0.3319, 0.5037, 0.6105], ["C", 0.4999, 0.8388, 0.6124], ["C", 0.502, 0.3351, 0.6113], ["C", 0.6653, 0.6672, 0.6115], ["C", 0.8341, 0.0026, 0.6112], ["C", 0.6679, 0.172, 0.6117], ["C", 0.8343, 0.5033, 0.6105], ["C", 0.0028, 0.8382, 0.6114], ["C", 0.9988, 0.3366, 0.6117], ["Si", 0.1667, 0.6671, 0.5681], ["Si", 0.3334, 0.0007, 0.5681], ["Si", 0.1668, 0.1673, 0.568], ["Si", 0.3328, 0.5006, 0.5679], ["Si", 0.4997, 0.8344, 0.5685], ["Si", 0.5006, 0.3334, 0.5681], ["Si", 0.6662, 0.6664, 0.5682], ["Si", 0.8336, 0.0003, 0.5681], ["Si", 0.6667, 0.1676, 0.5683], ["Si", 0.8333, 0.5, 0.5679], ["Si", 0.0008, 0.8343, 0.5682], ["Si", 0.9996, 0.3338, 0.5683], ["C", 0.1667, 0.5, 0.5537], ["C", 0.3333, 0.8333, 0.5537], ["C", 0.1667, 1.0, 0.5537], ["C", 0.3333, 0.3333, 0.5537], ["C", 0.5, 0.6667, 0.5537], ["C", 0.5, 0.1667, 0.5537], ["C", 0.6667, 0.5, 0.5537], ["C", 0.8333, 0.8333, 0.5537], ["C", 0.6667, 1.0, 0.5537], ["C", 0.8333, 0.3333, 0.5537], ["C", 0.0, 0.6667, 0.5537], ["C", 0.0, 0.1667, 0.5537], ["Si", 0.1667, 0.5, 0.5105], ["Si", 0.3333, 0.8333, 0.5105], ["Si", 0.1667, 1.0, 0.5105], ["Si", 0.3333, 0.3333, 0.5105], ["Si", 0.5, 0.6667, 0.5105], ["Si", 0.5, 0.1667, 0.5105], ["Si", 0.6667, 0.5, 0.5105], ["Si", 0.8333, 0.8333, 0.5105], ["Si", 0.6667, 1.0, 0.5105], ["Si", 0.8333, 0.3333, 0.5105], ["Si", 0.0, 0.6667, 0.5105], ["Si", 0.0, 0.1667, 0.5105], ["C", 0.1667, 0.6667, 0.4961], ["C", 0.3333, 0.0, 0.4961], ["C", 0.1667, 0.1667, 0.4961], ["C", 0.3333, 0.5, 0.4961], ["C", 0.5, 0.8333, 0.4961], ["C", 0.5, 0.3333, 0.4961], ["C", 0.6667, 0.6667, 0.4961], ["C", 0.8333, 0.0, 0.4961], ["C", 0.6667, 0.1667, 0.4961], ["C", 0.8333, 0.5, 0.4961], ["C", 0.0, 0.8333, 0.4961], ["C", 0.0, 0.3333, 0.4961], ["Si", 0.1667, 0.6667, 0.453], ["Si", 0.3333, 0.0, 0.453], ["Si", 0.1667, 0.1667, 0.453], ["Si", 0.3333, 0.5, 0.453], ["Si", 0.5, 0.8333, 0.453], ["Si", 0.5, 0.3333, 0.453], ["Si", 0.6667, 0.6667, 0.453], ["Si", 0.8333, 0.0, 0.453], ["Si", 0.6667, 0.1667, 0.453], ["Si", 0.8333, 0.5, 0.453], ["Si", 0.0, 0.8333, 0.453], ["Si", 0.0, 0.3333, 0.453], ["C", 1.0, 0.5, 0.4388], ["C", 0.1667, 0.8333, 0.4388], ["C", 0.0, 0.0, 0.4388], ["C", 0.1667, 0.3333, 0.4388], ["C", 0.3333, 0.6667, 0.4388], ["C", 0.3333, 0.1667, 0.4388], ["C", 0.5, 0.5, 0.4388], ["C", 0.6667, 0.8333, 0.4388], ["C", 0.5, 1.0, 0.4388], ["C", 0.6667, 0.3333, 0.4388], ["C", 0.8333, 0.6667, 0.4388], ["C", 0.8333, 0.1667, 0.4388], ["Si", 1.0, 0.5, 0.3956], ["Si", 0.1667, 0.8333, 0.3956], ["Si", 0.0, 0.0, 0.3956], ["Si", 0.1667, 0.3333, 0.3956], ["Si", 0.3333, 0.6667, 0.3956], ["Si", 0.3333, 0.1667, 0.3956], ["Si", 0.5, 0.5, 0.3956], ["Si", 0.6667, 0.8333, 0.3956], ["Si", 0.5, 1.0, 0.3956], ["Si", 0.6667, 0.3333, 0.3956], ["Si", 0.8333, 0.6667, 0.3956], ["Si", 0.8333, 0.1667, 0.3956], ["C", 0.1667, 0.6667, 0.3812], ["C", 0.3333, 0.0, 0.3812], ["C", 0.1667, 0.1667, 0.3812], ["C", 0.3333, 0.5, 0.3812], ["C", 0.5, 0.8333, 0.3812], ["C", 0.5, 0.3333, 0.3812], ["C", 0.6667, 0.6667, 0.3812], ["C", 0.8333, 0.0, 0.3812], ["C", 0.6667, 0.1667, 0.3812], ["C", 0.8333, 0.5, 0.3812], ["C", 0.0, 0.8333, 0.3812], ["C", 0.0, 0.3333, 0.3812], ["H", 0.1667, 0.6667, 0.3568], ["H", 0.3333, 0.0, 0.3568], ["H", 0.1667, 0.1667, 0.3568], ["H", 0.3333, 0.5, 0.3568], ["H", 0.5, 0.8333, 0.3568], ["H", 0.5, 0.3333, 0.3568], ["H", 0.6667, 0.6667, 0.3568], ["H", 0.8333, 0.0, 0.3568], ["H", 0.6667, 0.1667, 0.3568], ["H", 0.8333, 0.5, 0.3568], ["H", 0.0, 0.8333, 0.3568], ["H", 0.0, 0.3333, 0.3568], ["Si", 0.9981, 0.4967, 0.9995], ["Si", 0.1665, 0.8278, 0.9996], ["Si", 0.0004, 0.995, 0.0005], ["Si", 0.1643, 0.3302, 0.0003], ["Si", 0.3335, 0.6611, 0.9999], ["Si", 0.333, 0.1617, 0.9994], ["Si", 0.5002, 0.4941, 0.0011], ["Si", 0.664, 0.8262, 0.001], ["Si", 0.4979, 0.9978, 0.0005], ["Si", 0.6646, 0.3296, 0.9991], ["Si", 0.8338, 0.662, 0.9985], ["Si", 0.8317, 0.1605, 0.001], ["C", 0.167, 0.6618, 0.014], ["C", 0.332, 0.9964, 0.0144], ["C", 0.1669, 0.1642, 0.0137], ["C", 0.3325, 0.4954, 0.0144], ["C", 0.4982, 0.8302, 0.014], ["C", 0.4984, 0.3278, 0.0144], ["C", 0.6676, 0.6626, 0.0142], ["C", 0.8323, 0.994, 0.0144], ["C", 0.6664, 0.1637, 0.0141], ["C", 0.8318, 0.4961, 0.0135], ["C", 0.9993, 0.8288, 0.0138], ["C", 0.9974, 0.3295, 0.0143], ["Si", 0.1668, 0.6659, 0.0571], ["Si", 0.3331, 0.9994, 0.0574], ["Si", 0.1672, 0.1665, 0.0572], ["Si", 0.3328, 0.499, 0.0575], ["Si", 0.4991, 0.8327, 0.0574], ["Si", 0.4995, 0.332, 0.0574], ["Si", 0.6674, 0.6661, 0.0573], ["Si", 0.8331, 0.9986, 0.0576], ["Si", 0.6667, 0.1666, 0.0573], ["Si", 0.8329, 0.4993, 0.0569], ["Si", 0.9995, 0.8322, 0.0571], ["Si", 0.9993, 0.3328, 0.0574], ["C", 0.1667, 0.5, 0.0717], ["C", 0.3333, 0.8333, 0.0717], ["C", 0.1667, 1.0, 0.0717], ["C", 0.3333, 0.3333, 0.0717], ["C", 0.5, 0.6667, 0.0717], ["C", 0.5, 0.1667, 0.0717], ["C", 0.6667, 0.5, 0.0717], ["C", 0.8333, 0.8333, 0.0717], ["C", 0.6667, 1.0, 0.0717], ["C", 0.8333, 0.3333, 0.0717], ["C", 0.0, 0.6667, 0.0717], ["C", 0.0, 0.1667, 0.0717], ["Si", 0.1667, 0.5, 0.1149], ["Si", 0.3333, 0.8333, 0.1149], ["Si", 0.1667, 1.0, 0.1149], ["Si", 0.3333, 0.3333, 0.1149], ["Si", 0.5, 0.6667, 0.1149], ["Si", 0.5, 0.1667, 0.1149], ["Si", 0.6667, 0.5, 0.1149], ["Si", 0.8333, 0.8333, 0.1149], ["Si", 0.6667, 1.0, 0.1149], ["Si", 0.8333, 0.3333, 0.1149], ["Si", 0.0, 0.6667, 0.1149], ["Si", 0.0, 0.1667, 0.1149], ["C", 0.1667, 0.6667, 0.1293], ["C", 0.3333, 0.0, 0.1293], ["C", 0.1667, 0.1667, 0.1293], ["C", 0.3333, 0.5, 0.1293], ["C", 0.5, 0.8333, 0.1293], ["C", 0.5, 0.3333, 0.1293], ["C", 0.6667, 0.6667, 0.1293], ["C", 0.8333, 0.0, 0.1293], ["C", 0.6667, 0.1667, 0.1293], ["C", 0.8333, 0.5, 0.1293], ["C", 0.0, 0.8333, 0.1293], ["C", 0.0, 0.3333, 0.1293], ["Si", 0.1667, 0.6667, 0.1724], ["Si", 0.3333, 0.0, 0.1724], ["Si", 0.1667, 0.1667, 0.1724], ["Si", 0.3333, 0.5, 0.1724], ["Si", 0.5, 0.8333, 0.1724], ["Si", 0.5, 0.3333, 0.1724], ["Si", 0.6667, 0.6667, 0.1724], ["Si", 0.8333, 0.0, 0.1724], ["Si", 0.6667, 0.1667, 0.1724], ["Si", 0.8333, 0.5, 0.1724], ["Si", 0.0, 0.8333, 0.1724], ["Si", 0.0, 0.3333, 0.1724], ["C", 1.0, 0.5, 0.1866], ["C", 0.1667, 0.8333, 0.1866], ["C", 0.0, 0.0, 0.1866], ["C", 0.1667, 0.3333, 0.1866], ["C", 0.3333, 0.6667, 0.1866], ["C", 0.3333, 0.1667, 0.1866], ["C", 0.5, 0.5, 0.1866], ["C", 0.6667, 0.8333, 0.1866], ["C", 0.5, 1.0, 0.1866], ["C", 0.6667, 0.3333, 0.1866], ["C", 0.8333, 0.6667, 0.1866], ["C", 0.8333, 0.1667, 0.1866], ["Si", 1.0, 0.5, 0.2299], ["Si", 0.1667, 0.8333, 0.2299], ["Si", 0.0, 0.0, 0.2299], ["Si", 0.1667, 0.3333, 0.2299], ["Si", 0.3333, 0.6667, 0.2299], ["Si", 0.3333, 0.1667, 0.2299], ["Si", 0.5, 0.5, 0.2299], ["Si", 0.6667, 0.8333, 0.2299], ["Si", 0.5, 1.0, 0.2299], ["Si", 0.6667, 0.3333, 0.2299], ["Si", 0.8333, 0.6667, 0.2299], ["Si", 0.8333, 0.1667, 0.2299], ["C", 0.1667, 0.6667, 0.2443], ["C", 0.3333, 0.0, 0.2443], ["C", 0.1667, 0.1667, 0.2443], ["C", 0.3333, 0.5, 0.2443], ["C", 0.5, 0.8333, 0.2443], ["C", 0.5, 0.3333, 0.2443], ["C", 0.6667, 0.6667, 0.2443], ["C", 0.8333, 0.0, 0.2443], ["C", 0.6667, 0.1667, 0.2443], ["C", 0.8333, 0.5, 0.2443], ["C", 0.0, 0.8333, 0.2443], ["C", 0.0, 0.3333, 0.2443], ["H", 0.1667, 0.6667, 0.2687], ["H", 0.3333, 0.0, 0.2687], ["H", 0.1667, 0.1667, 0.2687], ["H", 0.3333, 0.5, 0.2687], ["H", 0.5, 0.8333, 0.2687], ["H", 0.5, 0.3333, 0.2687], ["H", 0.6667, 0.6667, 0.2687], ["H", 0.8333, 0.0, 0.2687], ["H", 0.6667, 0.1667, 0.2687], ["H", 0.8333, 0.5, 0.2687], ["H", 0.0, 0.8333, 0.2687], ["H", 0.0, 0.3333, 0.2687], ["O", 0.8335, 0.4695, 0.8887], ["In", 0.5048, 0.6539, 0.6867], ["In", 0.1626, 0.9636, 0.9333], ["In", 0.2053, 0.3598, 0.8756], ["Hf", 0.6871, 0.1887, 0.6941], ["Hf", 0.9493, 0.6514, 0.764], ["O", 0.1958, 0.6645, 0.9034], ["Hf", 0.8185, 0.2245, 0.876], ["O", 0.1679, 0.8214, 0.963], ["O", 0.6922, 0.0278, 0.7146], ["O", 0.8275, 0.0177, 0.9099], ["Hf", 0.3315, 0.0175, 0.6937], ["O", 0.024, 0.7927, 0.9011], ["O", 0.0008, 0.1923, 0.8568], ["O", 0.5119, 0.1718, 0.7206], ["O", 0.8206, 0.159, 0.663], ["O", 0.1141, 0.3617, 0.7869], ["O", 0.1681, 0.9319, 0.8402], ["O", 0.094, 0.2416, 0.7253], ["O", 0.1478, 0.3291, 0.9625], ["Hf", 0.2374, 0.9476, 0.7982], ["O", 0.5053, 0.4968, 0.9641], ["O", 0.6132, 0.4565, 0.8398], ["O", 0.065, 0.871, 0.7657], ["O", 0.1812, 0.55, 0.726], ["O", 0.8449, 0.3578, 0.7161], ["O", 0.329, 0.6677, 0.6638], ["O", 0.6654, 0.1546, 0.9122], ["O", 0.5013, 0.4302, 0.7807], ["O", 0.3302, 0.173, 0.6629], ["Hf", 0.0746, 0.0629, 0.7521], ["O", 0.5177, 0.9444, 0.7751], ["O", 0.53, 0.7431, 0.7309], ["Hf", 0.6514, 0.9851, 0.9361], ["O", 0.6499, 0.3204, 0.962], ["O", 0.0035, 0.5206, 0.663], ["Hf", 0.6997, 0.8389, 0.8772], ["O", 0.5136, 0.3188, 0.9003], ["O", 0.4682, 0.4756, 0.6614], ["O", 0.3394, 0.646, 0.9618], ["O", 0.8765, 0.9419, 0.7331], ["O", 0.6879, 0.6684, 0.9063], ["O", 0.7382, 0.9853, 0.8058], ["Hf", 0.5833, 0.5808, 0.7468], ["In", 0.4855, 0.2395, 0.7653], ["In", 0.4651, 0.5317, 0.8185], ["O", 0.0058, 0.5001, 0.9621], ["O", 0.0903, 0.6406, 0.8429], ["In", 0.9401, 0.1932, 0.81], ["O", 0.3847, 0.8656, 0.8428], ["O", 0.1894, 0.8455, 0.6636], ["O", 0.6304, 0.1935, 0.8514], ["O", 0.8476, 0.6678, 0.6613], ["O", 0.8991, 0.3465, 0.8363], ["O", 0.3039, 0.8453, 0.7167], ["Hf", 0.4923, 0.2678, 0.8571], ["O", 0.5063, 0.0076, 0.9625], ["O", 0.8714, 0.6699, 0.8069], ["Hf", 0.8473, 0.6237, 0.9169], ["O", 0.694, 0.7568, 0.7748], ["O", 0.5409, 0.8123, 0.9084], ["Hf", 0.1595, 0.5206, 0.9336], ["O", 0.3255, 0.4906, 0.9119], ["Hf", 0.1689, 0.556, 0.8093], ["Hf", 0.5651, 0.0079, 0.8237], ["In", 0.8414, 0.9869, 0.6888], ["Hf", 0.2194, 0.8089, 0.8731], ["Hf", 0.6988, 0.9499, 0.7572], ["O", 0.9949, 0.0266, 0.7981], ["O", 0.7, 0.0151, 0.8603], ["Hf", 0.2609, 0.2868, 0.6941], ["O", 0.2814, 0.5098, 0.8419], ["O", 0.2019, 0.7487, 0.7849], ["Hf", 0.505, 0.1858, 0.9314], ["O", 0.6476, 0.8184, 0.9631], ["O", 0.6657, 0.8343, 0.6624], ["O", 0.2929, 0.2447, 0.8515], ["O", 0.6789, 0.6283, 0.7054], ["O", 0.0099, 0.0164, 0.6627], ["O", 0.7461, 0.5219, 0.7471], ["O", 0.9842, 0.4957, 0.7771], ["In", 0.8548, 0.5203, 0.8413], ["O", 0.5029, 0.0375, 0.6643], ["O", 0.2116, 0.0871, 0.7151], ["In", 0.0901, 0.0519, 0.8613], ["Hf", 0.8206, 0.831, 0.8122], ["O", 0.8301, 0.1387, 0.9633], ["Hf", 0.0079, 0.3603, 0.7453], ["In", 0.3551, 0.7451, 0.753], ["O", 0.1328, 0.123, 0.9072], ["Hf", 0.1588, 0.6607, 0.6917], ["O", 0.3346, 0.0023, 0.9021], ["O", 0.9946, 0.6639, 0.7166], ["O", 0.687, 0.3524, 0.6645], ["O", 0.4035, 0.4406, 0.7206], ["O", 0.1652, 0.3386, 0.6624], ["O", 0.367, 0.6238, 0.7895], ["Hf", 0.5068, 0.6278, 0.9333], ["O", 0.0189, 0.3302, 0.9078], ["O", 0.8844, 0.8766, 0.8569], ["O", 0.2671, 0.1256, 0.7745], ["O", 0.8536, 0.1683, 0.7632], ["Hf", 0.0042, 0.1589, 0.9349], ["O", 0.837, 0.6571, 0.9611], ["O", 0.4559, 0.1162, 0.8071], ["Hf", 0.8006, 0.5377, 0.6964], ["O", 0.6233, 0.7297, 0.838], ["O", 0.0094, 0.004, 0.9626], ["O", 0.336, 0.151, 0.9614]]}, "definitions": "The barrier for holes is the channel's valence edge less the insulator's, and that for electrons is the insulator's conduction edge less the channel's. By our own rule, the glass's valence edge passes over one filled level for every 20 anions, which in oxides usually puts it 0.2 to 0.7 eV under the highest, and with nitrogen can put it further. Its conduction edge passes over up to as many empty levels that are spread over fewer than ten atoms.", "run_times": ["r²SCAN and HSE06 on the channel's crystal (8 atoms): 8 s on 16 vCPUs (Intel Xeon).", "melt, quench and vibrations of the glass with PET-MAD, 6 runs (114 atoms): 968 to 2,428 s each on 4 vCPUs (AMD EPYC, Intel Xeon).", "r²SCAN relaxation of the glass in the DFT code, 6 runs (114 atoms): 215 to 693 s each on 16 vCPUs (AMD EPYC, Intel Xeon).", "levels of the glass in the DFT code, once with HSE06 and twice with dielectric-dependent PBE0, 6 runs (114 atoms): 600 to 2,078 s each on 16 vCPUs (AMD EPYC, Intel Xeon).", "melt and quench of the insulator on the channel with PET-MAD, 10 runs (277 atoms): 1,181 to 1,720 s each on 16 vCPUs (AMD EPYC).", "r²SCAN relaxation of the stack in the DFT code, 10 runs (373 atoms): 213 to 654 s each on 16 vCPUs (AMD EPYC, Intel Xeon)."]}